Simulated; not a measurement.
{"formula": "Na2UTe2O10", "space_group": "C2/m", "property": "lattice thermal conductivity", "of": {"temperature_K": 300}, "method": {"name": "the phonons' Boltzmann equation with three-phonon, four-phonon and isotope scattering, and wave-like tunnelling between branches, on forces from r²SCAN", "program": "The DFT code, phono3py 4.13 and FourPhonon 1.3, with our own scripts for the force constants", "known_error": "In our test of r²SCAN near 300 K on 44 crystals that are bonded in three dimensions, it lay typically 13% above single crystals' measured values and 50% above polycrystals', and one in ten was off by a factor of 2."}, "notes": ["The crystal is taken as perfectly ordered, and any mixing of its elements on one kind of site, as in a solid solution, would usually lower the conductivity, and greatly if their masses differ widely.", "The conductivity is a mean over directions, for the perfect lattice as it is at 0 K, whether or not that survives to this temperature.", "The force constants were fitted to the forces in 92 randomly displaced supercells, with Born charges found by perturbation theory with r²SCAN.", "The strongest bonds set the cubic forces' share, which says little of a loosely held atom.", "The carriers' medians are weighted by the heat that each mode carries, and that of the free path needn't be the product of the other two. These medians follow whichever modes still carry the heat, so more scattering can raise them.", "The carriers' speed along a direction is only its part that way, and the figures that name no direction are of the mean.", "Branches are counted from the lowest at each wavevector.", "The phonons' mesh has 650 wavevectors, and a listed mode's share of the heat is that of all its equivalent wavevectors together. The modes nearest Γ also stand for the longer waves that the mesh misses, so their shares, and those of the lowest frequencies, depend on the mesh. The four-phonon rates are sampled at random, so the lifetime and share of a mode that is scattered mostly that way can be far off.", "Tunnelling between branches is in the conductivity, and is left out of the shares of the heat and of the medians.", "An element's sites are numbered in the order in which the structure lists them.", "Wavevectors q are in the reciprocal axes of the conventional cell.", "The vibrations are calculated without spin–orbit coupling, which can shift them with such heavy atoms.", "The remaining notes are on the crystal's structure and ground state.", "Where empty 5f levels set the gap, that in r²SCAN can be far narrower than a hybrid functional's, and we haven't tested it against measurement.", "With spin–orbit coupling a gap in r²SCAN is usually too narrow, so it needn't be nearer the real one than the gap without."], "values": {"conductivity_W_per_m_K": 2.5, "conductivity_by_axis_W_per_m_K": {"a": 0.88, "b": 4.5, "c": 2.3}, "principal_conductivities_W_per_m_K": [0.86, 2.3, 4.5], "isotopically_pure_conductivity_W_per_m_K": 2.6, "conductivity_in_100_nm_grains_W_per_m_K": 2.1, "conductivity_by_axis_within_one_100_nm_grain_W_per_m_K": {"a": 0.73, "b": 3.7, "c": 1.7}, "frequency_below_which_heat_is_carried_in_100_nm_grains_cm-1": {"50%": 79, "90%": 523}, "percent_of_heat_by_the_lowest_three_branches_in_100_nm_grains": 51, "lattice_thermal_diffusivity_mm2_per_s": 1.1, "isochoric_heat_capacity_MJ_per_m3_K": 2.27, "heat_carriers": {"median_free_path_nm": 9.7, "median_speed_km_per_s": 2.5, "median_lifetime_ps": 4.5, "percent_of_heat_capacity_that_carries_half_the_heat": 1.6}, "heat_carriers_along_the_best_direction": {"median_speed_km_per_s": 2.4, "median_lifetime_ps": 3.8, "percent_of_heat_capacity_that_carries_half_the_heat": 1.4}, "heat_carriers_along_the_worst_direction": {"median_speed_km_per_s": 1.5, "median_lifetime_ps": 6.1, "percent_of_heat_capacity_that_carries_half_the_heat": 0.27}, "frequency_below_which_heat_is_carried_cm-1": {"50%": 57, "90%": 486}, "percent_of_heat_by_frequency_cm-1": {"0 to 100": 71, "100 to 200": 8, "200 to 300": 5, "300 to 400": 3, "400 to 500": 4, "500 to 600": 3, "600 to 700": 3, "over 700": 2}, "percent_of_heat_by_branch": {"1": 10, "2": 32, "3": 18, "4": 5, "5": 6, "6": 2, "7 to 45": 27}, "modes_that_carry_the_most_heat": [{"branch": 2, "at": "q = (0, 0, 1/5)", "equivalent_wavevectors": 2, "frequency_cm-1": 25, "speed_km_per_s": 3.1, "lifetime_ps": 83, "percent_of_heat": 4.9}, {"branch": 2, "at": "q = (0, 1/13, 0)", "equivalent_wavevectors": 2, "frequency_cm-1": 22, "speed_km_per_s": 3.3, "lifetime_ps": 88, "percent_of_heat": 4.8}, {"branch": 3, "at": "q = (1/5, 1/13, 0)", "equivalent_wavevectors": 4, "frequency_cm-1": 44, "speed_km_per_s": 5.8, "lifetime_ps": 7.8, "percent_of_heat": 2.2}, {"branch": 2, "at": "q = (1/5, 0, 1/5)", "equivalent_wavevectors": 2, "frequency_cm-1": 27, "speed_km_per_s": 2.9, "lifetime_ps": 50, "percent_of_heat": 2.0}, {"branch": 2, "at": "q = (1/5, 1/13, 0)", "equivalent_wavevectors": 4, "frequency_cm-1": 24, "speed_km_per_s": 3.1, "lifetime_ps": 25, "percent_of_heat": 2.0}, {"branch": 3, "at": "q = (0, 1/13, 0)", "equivalent_wavevectors": 2, "frequency_cm-1": 43, "speed_km_per_s": 5.9, "lifetime_ps": 7.7, "percent_of_heat": 1.4}, {"branch": 2, "at": "q = (0, 1/13, 1/5)", "equivalent_wavevectors": 4, "frequency_cm-1": 34, "speed_km_per_s": 3.1, "lifetime_ps": 15, "percent_of_heat": 1.4}, {"branch": 3, "at": "q = (2/5, 1/13, 0)", "equivalent_wavevectors": 4, "frequency_cm-1": 46, "speed_km_per_s": 5.3, "lifetime_ps": 7.2, "percent_of_heat": 1.4}], "heat_capacity_weighted_anharmonic_linewidth_percent_of_frequency": 3.7, "cubic_forces_at_classical_thermal_displacements_percent_of_harmonic": 15, "four_phonon_percent_of_heat_carrying_phonons_scattering": 18, "tunnelling_percent_of_conductivity": 13}, "structure": {"cell": {"a": 12.559, "b": 3.894, "c": 8.565, "beta": 91.88}, "sites": [["Na", "4i", 0.282, 0, 0.2128], ["U", "2a", 0, 0, 0], ["Te", "4i", 0.4337, 0, 0.6477], ["O", "4i", 0.0486, 0, 0.3109], ["O", "4i", 0.1435, 0, 0.9816], ["O", "4i", 0.2943, 0, 0.693], ["O", "4i", 0.416, 0, 0.422], ["O", "4i", 0.4997, 0, 0.8544]], "relaxed_in": "r²SCAN", "starting_structure": "a calculated one from the Open Quantum Materials Database"}, "ground_state": {"method": "r²SCAN", "program": "dft", "energy_above_hull_meV_per_atom": 28, "magnetic_order": "none"}, "notes_on_the_results": {"notes": ["The direction of the lowest principal value lies 6° from the normal to b and c.", "The conductivity would be 23% higher without four-phonon scattering, and 1% lower in the relaxation-time approximation.", "Our own correction for the longest sound waves, which phono3py's mesh samples poorly, gives 10% of the conductivity.", "The grains' walls are taken to scatter every phonon. The conductivity in grains includes 0.33 W/(m K) of tunnelling, which was calculated again with the walls' scattering added to the modes' widths. The values by axis within one grain include tunnelling.", "Tunnelling isn't calculated again for the mean values without four-phonon scattering and with one isotope of each element, but is held at 0.33 W/(m K).", "By the fitted force constants, the lowest optical mode at Γ is 69 cm⁻¹, with 56% of its kinetic energy on O (21% on O5 and 18% on O3) and 43% on Te; and the lowest mode of the waves that double the cell, at the zone-boundary point q = (1, 0, 0), is 28 cm⁻¹, moving the atoms mostly along b, with 38% of its kinetic energy on Te, 35% on U and 22% on O. Under 40 cm⁻¹ the fit can be off by tens of cm⁻¹, and can hide a weak instability. A mode can be low because its atoms are heavy, so these shares needn't show which atom is held most loosely.", "A separate calculation of its harmonic spectrum, by frozen waves, found no imaginary mode at its own wavevectors."]}, "run_times": {"this_property": ["Drawing of randomly displaced supercells: 2 s on 4 vCPUs (AMD EPYC).", "r²SCAN single point, 72 runs: from 9 s (60 atoms, 2×2×2 k-mesh) to 22 s (75 atoms, 8 k-points) on 16 vCPUs, summing to 15 min.", "r²SCAN single point, 24 runs: from 23 s to 30 s (both of those: 45 atoms, 2×2×2 k-mesh) on 4 vCPUs (AMD EPYC), summing to 10 min.", "r²SCAN DFPT permittivity and Born charges with their ground state (15 atoms, 96 k-points, 256-point k-mesh for the field's response in a reduced basis): 3.0 min on 16 vCPUs (AMD EPYC).", "phono3py and FourPhonon, phonon Boltzmann transport with three-phonon scattering and randomly sampled four-phonon processes, after a fit of force constants to given forces (15 atoms, 650 three-phonon q-points): 7.0 min on 16 vCPUs (Intel Xeon).", "Together these used 7.5 vCPU-hours."]}}